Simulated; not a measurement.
{"material": "amorphous Ag₂₃Sb₂₃Se₂₇Te₂₇", "family": "infrared chalcogenide glasses", "design": {"base": "Se", "second": "Te", "second_percent": 27, "third": "Sb", "third_percent": 23, "fourth": "Ag", "fourth_percent": 23}, "nominal_atomic_percent": {"Ag": 23.0, "Sb": 23.0, "Se": 27.0, "Te": 27.0}, "method": "One cell of this glass, which learned potentials quenched from the melt and DFT then relaxed. One cell's values scatter about the glass's. The melts were cooled under a load, which was chosen to bring six trial glasses near their measured densities. So fast a quench leaves more disorder than a real glass has, and the composition may really crystallise or unmix. VASP then calculated the cells in r²SCAN+rVV10 at one k-point, without spin. A cell counts as relaxed if no force is over 0.15 eV/Å. A learned potential proposes how the ions follow a strain or a field, and directions in which it slides are pinned. That can leave one cell's modulus a fifth too high. The moduli are Voigt's averages, an upper bound. Neighbours are counted within 0.4 Å of the sum of their covalent radii but not across four-membered rings, and their means are over the atoms. The mean bond length averages each kind of bond's median. The formation energy is from the elements' crystals and molecules, whose runs had their own cutoff and k-meshes, with no correction. The electrons' responses are plain r²SCAN's. The spectrum is of independent electrons on a finer mesh, with the empty bands raised by HSE06's shift. Tauc's line is fitted where α is 100,000 to 400,000 per cm. The index is at 1550 nm, from that spectrum alone. The index leaves out the defects' absorption, below the Tauc gap or under 0.25 eV in r²SCAN. A nearly gapless cell's index can be a fifth from the others'.", "check_against_measurements": {"summary": "Against measurements on chalcogenide films and glasses, this method's mean error, and its root-mean-square error in a change, were: density 3% low and 4% (32 cases, and 1 with no value); Young's modulus 14% low and 20% (32 cases); index 7% high and 11% (18 cases); dielectric constant κ 4% high and 24% (8 cases, and 2 with no value); Tauc gap 22% low and 29% (27 cases). Over amorphous materials of all sorts, they were 1% high and 2% for 50 bond lengths, and 1% high and 13% for 53 coordination numbers. Between like materials the Tauc gap did no better than predicting no change. There were too few cases to judge dielectric constant κ. No formation energy or thermal conductivity was compared.", "properties": {"density": {"bar": "met", "least_change_taken_as_resolved": "10%"}, "Young's modulus": {"bar": "missed, with an error in a change of 20%, against a bar of 13% and 44% for predicting no change", "least_change_taken_as_resolved": "22%"}, "refractive index": {"bar": "missed, with an error in a change of 11%, against a bar of 3.5% and 22% for predicting no change", "least_change_taken_as_resolved": "13%"}, "mean bond length": {"bar": "missed, with an error in a change of 2.7% among films, against a bar of 2% and 22% for predicting no change", "least_change_taken_as_resolved": "4%"}, "mean coordination number": {"bar": "missed, with an error in a change of 13% (15% among films), against a bar of 10% and 69% for predicting no change", "least_change_taken_as_resolved": "17%"}}, "failed": {"Tauc gap, between like materials": "an error in a change of 29%, against a bar of 9% and 24% for predicting no change"}}, "atoms_in_the_cell": {"Ag": 23, "Sb": 23, "Se": 27, "Te": 27}, "density_g_per_cm3": 6.368, "youngs_modulus_gpa": 26.968, "mean_coordination": 3.86, "mean_bond_length_angstrom": 2.795, "formation_energy_ev_per_atom": -0.071, "refractive_index": 4.831, "tauc_gap_ev": 0.66, "bulk_modulus_gpa": 28.848, "shear_modulus_gpa": 10.031, "hse06_gap_between_levels_at_gamma_ev": 0.412, "failures": ["It gave no response to a field. Its gap in r²SCAN is under 0.25 eV, which is too narrow for a finite field."], "structure_from_the_learned_potential": {"cubic_cell_side_angstrom": 13.98, "positions_angstrom": {"Ag": [[12.529, 2.475, 3.778], [4.355, 12.057, 13.898], [6.898, 4.367, 12.972], [2.248, 10.427, 4.044], [13.722, 4.463, 10.807], [10.922, 10.917, 0.716], [10.095, 5.721, 4.365], [0.289, 6.533, 4.917], [3.253, 0.878, 1.62], [12.172, 9.941, 3.667], [12.248, 4.573, 5.856], [8.562, 4.199, 9.002], [13.694, 5.096, 13.929], [4.419, 12.858, 8.167], [12.454, 13.86, 10.991], [3.029, 6.422, 8.758], [4.853, 9.008, 8.124], [12.087, 11.105, 11.846], [1.525, 2.747, 0.292], [12.391, 13.324, 13.866], [10.938, 7.122, 2.085], [9.74, 6.031, 7.224], [13.774, 11.1, 1.232]], "Sb": [[6.524, 11.727, 3.2], [3.193, 9.474, 0.576], [1.246, 1.228, 7.644], [10.894, 7.084, 11.615], [4.074, 4.358, 13.081], [1.828, 8.282, 10.605], [9.298, 0.36, 1.53], [2.414, 4.354, 3.511], [7.27, 8.036, 10.434], [6.272, 5.679, 3.372], [8.022, 13.592, 6.23], [12.525, 6.971, 8.479], [10.208, 3.051, 12.91], [4.706, 3.092, 8.763], [2.22, 12.602, 12.127], [12.013, 12.327, 7.44], [6.669, 0.553, 12.805], [5.137, 10.815, 11.473], [4.383, 1.462, 5.066], [0.391, 13.267, 4.28], [7.507, 9.881, 7.143], [7.219, 8.288, 0.424], [11.949, 2.048, 8.643]], "Se": [[3.436, 10.648, 9.524], [7.398, 0.265, 3.743], [8.014, 4.066, 4.456], [5.695, 6.651, 8.868], [6.231, 1.768, 6.868], [1.036, 13.159, 0.439], [8.417, 5.904, 11.363], [13.179, 8.633, 1.526], [2.209, 5.345, 0.704], [5.923, 12.028, 6.191], [10.415, 2.598, 2.166], [11.917, 10.301, 9.256], [2.995, 3.414, 6.1], [13.946, 10.953, 5.341], [2.025, 7.489, 6.632], [2.482, 13.507, 6.092], [6.288, 12.898, 10.17], [13.826, 6.926, 11.76], [12.787, 0.76, 5.742], [11.106, 5.681, 13.771], [7.639, 5.783, 1.127], [1.226, 2.135, 2.945], [9.188, 8.261, 8.703], [3.32, 0.96, 9.36], [10.422, 13.901, 8.948], [7.302, 2.139, 0.74], [11.059, 3.757, 10.486]], "Te": [[6.851, 2.701, 10.652], [4.81, 3.209, 2.486], [9.122, 9.152, 2.415], [12.711, 5.179, 3.106], [0.296, 1.924, 11.835], [6.961, 5.41, 6.689], [4.205, 7.752, 12.572], [11.514, 12.68, 2.718], [3.802, 12.392, 2.738], [0.215, 9.282, 8.267], [7.145, 11.877, 0.356], [5.249, 8.729, 2.413], [3.945, 8.782, 5.514], [0.347, 12.916, 9.111], [7.958, 7.787, 4.683], [2.675, 4.465, 10.63], [9.618, 11.12, 5.619], [8.196, 11.289, 9.572], [3.883, 1.325, 12.937], [12.628, 2.261, 0.172], [11.676, 7.732, 5.863], [10.103, 3.103, 6.842], [10.024, 13.976, 12.498], [1.47, 8.093, 2.565], [0.733, 10.195, 12.414], [9.882, 9.565, 12.598], [0.218, 4.808, 7.86]]}}, "structure_relaxed_by_dft": {"cubic_cell_side_angstrom": 14.148, "positions_angstrom": {"Ag": [[12.716, 2.469, 3.673], [4.342, 12.141, 13.936], [6.762, 4.418, 13.06], [2.237, 10.614, 4.09], [14.047, 4.446, 11.213], [11.06, 10.824, 1.191], [10.182, 6.058, 4.686], [0.334, 6.544, 4.993], [3.414, 0.887, 1.62], [12.507, 10.23, 3.627], [12.167, 4.32, 5.91], [8.981, 4.335, 9.742], [13.874, 5.284, 0.081], [4.461, 12.979, 8.248], [12.569, 14.03, 11.139], [3.023, 6.419, 8.799], [4.929, 9.065, 8.312], [12.467, 11.182, 11.375], [1.78, 2.842, 0.336], [12.32, 13.081, 13.909], [10.973, 7.243, 2.174], [9.607, 6.0, 7.567], [13.994, 11.087, 1.156]], "Sb": [[6.493, 11.876, 3.174], [3.21, 9.516, 0.47], [1.242, 1.226, 7.78], [11.163, 7.337, 11.827], [3.946, 4.336, 13.187], [1.868, 8.351, 10.624], [9.387, 0.399, 1.498], [2.454, 4.393, 3.611], [7.316, 8.047, 10.499], [6.351, 5.759, 3.281], [8.068, 13.674, 6.206], [12.581, 6.977, 8.36], [10.45, 3.18, 13.29], [4.781, 2.99, 8.842], [2.164, 12.664, 12.296], [12.153, 12.588, 7.438], [6.777, 0.59, 12.916], [5.21, 10.88, 11.589], [4.346, 1.406, 5.146], [0.427, 13.516, 4.305], [7.609, 10.028, 7.327], [7.413, 8.449, 0.401], [12.099, 2.174, 8.789]], "Se": [[3.479, 10.739, 9.66], [7.38, 0.239, 3.77], [8.192, 4.271, 4.389], [5.708, 6.64, 8.929], [6.252, 1.809, 6.914], [0.808, 13.264, 0.309], [8.577, 6.152, 11.728], [13.408, 8.645, 1.643], [2.243, 5.453, 0.807], [5.966, 12.139, 6.287], [10.508, 2.655, 2.116], [11.939, 10.368, 8.926], [2.929, 3.368, 6.143], [14.12, 11.208, 5.412], [2.198, 7.561, 6.595], [2.456, 13.657, 6.245], [6.38, 12.939, 10.27], [14.111, 6.931, 11.964], [13.13, 0.978, 5.82], [11.315, 5.947, 14.008], [7.632, 5.854, 0.976], [1.256, 2.192, 2.905], [9.277, 8.276, 8.793], [3.381, 0.89, 9.497], [10.62, 0.021, 9.082], [7.371, 2.181, 0.725], [11.468, 3.877, 10.802]], "Te": [[6.902, 2.795, 10.761], [4.878, 3.192, 2.641], [9.129, 9.234, 2.54], [12.69, 5.237, 3.334], [0.287, 1.84, 12.016], [6.871, 5.447, 6.633], [4.165, 7.8, 12.586], [11.72, 12.987, 2.769], [3.773, 12.51, 2.655], [0.189, 9.238, 8.132], [7.142, 12.074, 0.336], [5.306, 8.818, 2.279], [4.027, 9.131, 5.668], [0.275, 13.016, 9.24], [7.853, 7.748, 5.021], [2.604, 4.449, 10.673], [9.678, 11.228, 5.723], [8.402, 11.47, 9.785], [3.917, 1.225, 13.057], [12.98, 2.451, 0.195], [11.99, 7.919, 5.671], [9.998, 3.264, 7.264], [10.164, 0.197, 12.679], [1.594, 8.212, 2.628], [0.706, 10.206, 12.462], [10.484, 9.942, 12.832], [0.178, 4.914, 7.702]]}}, "run_times": ["melt and quench on the learned potential PET-MAD-S 1.6 (with VASP's single points, to correct its pressure), 6 runs (100 atoms): 4,697 to 5,477 s each on 4 vCPUs (AMD EPYC).", "r²SCAN+rVV10 relaxation in VASP, 6 runs (100 atoms): 557 to 2,729 s each on 16 vCPUs (AMD EPYC, Intel Xeon).", "r²SCAN response to a field in VASP, with no result, 3 runs: 128 to 5,590 s each on 16 vCPUs (AMD EPYC, Intel Xeon).", "r²SCAN+rVV10 elastic constants in VASP, 6 runs (100 atoms): 688 to 1,768 s each on 16 vCPUs (AMD EPYC).", "HSE06 levels in VASP, 4 runs (100 atoms): 186 to 381 s each on 16 vCPUs (AMD EPYC, Intel Xeon).", "r²SCAN optical spectrum in VASP, 4 runs (100 atoms): 557 to 901 s each on 16 vCPUs (AMD EPYC).", "r²SCAN response to a field in VASP (100 atoms): 3,643 s on 16 vCPUs (AMD EPYC).", "r²SCAN+rVV10 force constants in VASP (100 atoms): 842 s on 16 vCPUs (AMD EPYC)."]}